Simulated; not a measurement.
{"formula": "NaCaHgSb", "space_group": "F-43m", "property": "relaxed structure and formation energy", "method": {"name": "r²SCAN+rVV10", "program": "dft"}, "notes": ["A learned potential took the relaxation's first steps, and DFT finished it. No distortion of lower symmetry was looked for, except any that an order of spins or orbitals brings, so the crystal may be unstable against one.", "The values with spin–orbit coupling rest on a further run, with no atom moved. All the others leave it out.", "The hull is built from a list of measured and predicted phases of these elements, in the same method. Most of those were relaxed by a learned potential and then loosely by DFT, which in a few left the potential's cell as it was.", "Our list of phases has no other structure of this formula, so none was compared.", "Without spin–orbit coupling, a narrow gap in r²SCAN+rVV10 of a compound of Sb, Te, Hg or Tl can be too wide as well as too narrow.", "With spin–orbit coupling a gap in r²SCAN+rVV10 is usually too narrow, so it needn't be nearer the real one than the gap without."], "values": {"formation_energy_eV_per_atom": -0.738, "energy_above_hull_meV_per_atom": 4, "cohesive_energy_eV_per_atom": 2.46, "band_gap_eV": 0.71, "gap_is_direct": true, "least_direct_gap_eV": 0.71, "density_g_per_cm3": 6.04, "volume_Å3_per_atom": 26.49, "magnetic_order": "none", "formation_energy_with_spin_orbit_eV_per_atom": -0.74, "band_gap_with_spin_orbit_eV": 0.43, "least_direct_gap_with_spin_orbit_eV": 0.43, "dimensions_of_bonding": 3, "is_polar": false, "nearest_neighbours_Å": {"Ca–Hg": 3.25, "Ca–Sb": 3.25, "Na–Hg": 3.25}, "neighbours": {"Na": "4 Hg at 3.25 Å, 4 Sb at 3.25 Å and 6 Ca at 3.76 Å", "Ca": "4 Hg at 3.25 Å, 4 Sb at 3.25 Å and 6 Na at 3.76 Å", "Hg": "4 Na at 3.25 Å and 4 Ca at 3.25 Å", "Sb": "4 Ca at 3.25 Å and 4 Na at 3.25 Å"}, "shortest_distances_of_other_pairs_Å": {"Hg–Sb": 3.76}, "lowest_mixture_of_other_formulas": [{"formula": "NaHg2", "space_group": "P6/mmm", "share_of_atoms": 0.321, "formation_energy_eV_per_atom": -0.263, "structure_is_from": "the Materials Project"}, {"formula": "NaCaSb", "space_group": "Pnma", "share_of_atoms": 0.286, "formation_energy_eV_per_atom": -0.958, "structure_is_by_analogy": true}, {"formula": "Ca11HgSb9", "space_group": "Iba2", "share_of_atoms": 0.25, "formation_energy_eV_per_atom": -1.145, "structure_is_by_analogy": true}, {"formula": "Na2CaHgSb2", "space_group": "Pmc2_1", "share_of_atoms": 0.143, "formation_energy_eV_per_atom": -0.682, "structure_is_from": "Alexandria"}], "energy_above_that_mixture_meV_per_atom": 4}, "structure": {"cell": {"a": 7.511}, "sites": [["Na", "4a", 0, 0, 0], ["Ca", "4b", 0.5, 0.5, 0.5], ["Hg", "4c", 0.25, 0.25, 0.25], ["Sb", "4d", 0.75, 0.75, 0.75]], "relaxed_in": "r²SCAN+rVV10", "before_relaxation": {"source": "a calculated one from the Open Quantum Materials Database", "space_group": "F-43m", "cell": {"a": 7.587}, "sites": [["Na", "4a", 0, 0, 0], ["Ca", "4b", 0.5, 0.5, 0.5], ["Hg", "4c", 0.25, 0.25, 0.25], ["Sb", "4d", 0.75, 0.75, 0.75]]}}, "notes_on_the_results": {"notes": ["The formation energy is relative to bcc Na, fcc Ca, solid Hg and rhombohedral Sb.", "No moments survive from a start with parallel spins.", "The band gap is direct, at L."], "on_the_method": {"known_error": "On compounds with a large volume per atom in our tests, it missed measured formation enthalpies by 0.06 eV per atom and volumes by 1.7% on average. Its competing phases and elements may have used any of our builds. Put on one zero, their energies agreed within 0.13 meV per atom in nine of ten, but about one magnetic run in fifty ended in another state."}}, "run_times": {"relaxation_and_ground_state": ["The learned potential PET-MAD, first guess at the structure, which DFT may not use (4 atoms): 10 s on 4 vCPUs (Intel Xeon).", "r²SCAN+rVV10 single point, 4 runs (4 atoms): from 7 s (5×5×5 k-mesh, spin-polarised) to 8 s (5×5×5 k-mesh) on 4 vCPUs (Intel Xeon), summing to 30 s.", "r²SCAN+rVV10 relaxation (4 atoms, 6×6×6 k-mesh, 4 steps): 10 s on 4 vCPUs (Intel Xeon).", "r²SCAN+rVV10 single point with band energies, 2 runs (4 atoms, 6×6×6 k-mesh): 6 s (bands at 15 k-points) and 8 s (bands at 46 k-points) on 4 vCPUs (Intel Xeon).", "r²SCAN+rVV10+SOC single point with band energies (4 atoms, 5×5×5 k-mesh, bands at 8 k-points): 14 s on 4 vCPUs (Intel Xeon).", "r²SCAN+rVV10+SOC single point with band energies (4 atoms, 5×5×5 k-mesh, with a search for the band edges over many further k-points): 7 s on 16 vCPUs (Intel Xeon).", "Together these used 7.1 vCPU-minutes."]}}